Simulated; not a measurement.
{"formula": "ZrNb3(PO4)6", "space_group": "R3", "property": "surface energy and band edges", "of": {"face": "(1 0 -1 4)", "terminations": ["O, with 3 O at 0.14 Å beneath it as cut", "2 O, with 2 P at 0.21 Å beneath it as cut"]}, "method": {"name": "r²SCAN on a slab, with HSE06 for the band edges that are marked so", "program": "dft", "known_error": "Magnets with a gap are untested, and on ten faces of other crystals ionisation energies were on average 0.8 eV too low in r²SCAN and 0.4 eV off in HSE06, and up to 1.7 and 1.1 too low."}, "notes": ["The slab was started in the crystal's magnetic order, and no other was tried at the face.", "The moments are sizes, for each element's outermost atoms, however deep those lie. Each is within a sphere whose radius is about 0.4 of its atom's shortest bond, so a change in that bond at the face changes the value by that alone.", "The cut breaks 5.4 P–O (1.51 to 1.54 Å), 0.9 Nb–O (1.98 Å) and 0.9 Zr–O (2.08 Å) bonds per nm², for the two new faces together.", "The slab's two sides differ, so its energy and stress are their means, and any pair of numbers is in the order of the terminations.", "The slab's atoms weren't shaken in DFT, so any distortion that orders the orbitals at the face may have been missed. In our tests with a U on six faces whose ions have a choice of orbitals, shaking lowered two surface energies, by 12 and 23%.", "The slab is bare and stoichiometric. A learned potential (PET-OMat) chose its cut and starting positions, from which r²SCAN relaxed it, with its middle held. A reconstruction may have been missed.", "The remaining notes are on the crystal's structure and ground state.", "r²SCAN can choose the wrong magnetic order, or give one to a crystal that really has none."], "caution": "Some of these results are doubtful; see the notes after them.", "structure": {"cell": {"a": 8.784, "c": 22.283}, "sites": [["Zr", "3a", 0, 0, 0.0003], ["Nb", "3a", 0, 0, 0.2186], ["Nb", "3a", 0, 0, 0.502], ["Nb", "3a", 0, 0, 0.7189], ["P", "9b", 0.0492, 0.3834, 0.7769], ["P", "9b", 0.0566, 0.6747, 0.2776], ["O", "9b", 0.0066, 0.8222, 0.5547], ["O", "9b", 0.0257, 0.8314, 0.2683], ["O", "9b", 0.0431, 0.2083, 0.056], ["O", "9b", 0.042, 0.2075, 0.7691], ["O", "9b", 0.154, 0.4728, 0.1207], ["O", "9b", 0.1596, 0.7072, 0.6172], ["O", "9b", 0.1606, 0.4748, 0.833], ["O", "9b", 0.1706, 0.7117, 0.3332]], "relaxed_in": "r²SCAN", "starting_structure": "a guess, made by putting other elements into another crystal's structure, and relaxing or resizing it with learned potentials", "slab": {"atoms": 170, "thickness_A": 22.5, "surface_cell": {"a": 8.78, "b": 12.57, "gamma": 90.0}}}, "values": {"mean_surface_energy_J_per_m2": 0.98, "ionisation_energy_eV": [6.41, 5.66], "electron_affinity_eV": [6.27, 5.52], "ionisation_energy_hse06_eV": [7.08, 6.23], "electron_affinity_hse06_eV": [6.15, 5.3], "mean_tensile_surface_stress_averaged_over_directions_N_per_m": 0.0, "outer_atoms_move_out_from_slab_middle_A": [{"O": 0.04}, {"O": {"least": -0.71, "greatest": -0.1}}], "moment_within_spheres_of_topmost_atoms_μB": [{"Nb": 0.0}, {"Nb": 0.0}], "their_moment_within_spheres_in_the_crystal_μB": [{"Nb": 0.09}, {"Nb": {"least": 0.03, "greatest": 0.39}}]}, "ground_state": {"method": "r²SCAN", "program": "dft", "energy_above_hull_meV_per_atom": 0, "magnetic_order": "ferromagnetic"}, "notes_on_the_results": {"notes": ["Relaxing forms new P–O bonds of 1.62 Å in place of severed ones.", "It moves P atoms by up to 1.8 Å, so the values are of a face that has rearranged, and may no longer end as it was cut.", "The surface energy isn't converged with thickness, or else the two slabs' spins or orbitals are in different states: a thinner slab gives 1.17 J/m².", "Another cut of this face gives 1.17 J/m², as the mean of its two sides.", "The remaining notes are on the crystal's structure and ground state.", "Without a U, the gap in r²SCAN of a compound with moments on an open d shell can be several times too narrow."]}, "run_times": {"this_property": ["The learned potential PET-OMat, first guess at the structure, which DFT may not use (34 atoms): 22 s on 4 vCPUs (AMD EPYC).", "The learned potential PET-OMat, screening and relaxations of candidate slabs, 7 runs: from 11 s (at most 96 atoms) to 16 min (at most 200 atoms, 12 faces) on 16 vCPUs, summing to 31 min.", "r²SCAN single point, 30 runs (spin-polarised): from 78 s (34 atoms, 96 k-points) to 35 min (102 atoms, 49 k-points, cell with vacuum) on 16 vCPUs, summing to 5.5 h.", "r²SCAN single point, 7 runs (170 atoms, spin-polarised, cell with vacuum): from 25 min to 37 min (both of those: 35 k-points) on 32 vCPUs (Intel Xeon), summing to 3.4 h.", "r²SCAN relaxation in a fixed cell, 14 runs (spin-polarised, cell with vacuum): from 4.4 min (68 atoms, 9 k-points, 9 steps) to 52 min (170 atoms, 6 k-points, 23 steps) on 16 vCPUs, summing to 4.1 h.", "r²SCAN relaxation in a fixed cell, 3 runs (170 atoms, 15 k-points, spin-polarised, cell with vacuum): from 17 min (6 steps) to 60 min (17 steps) on 32 vCPUs (Intel Xeon), summing to 1.7 h.", "r²SCAN single point with band energies, 4 runs (spin-polarised): from 14 s (34 atoms, 16 k-points, bands at 1 k-point) to 35 min (170 atoms, 12 k-points, bands at 17 k-points, cell with vacuum) on 16 vCPUs (Intel Xeon), summing to 68 min.", "r²SCAN single point with band energies, 3 runs (170 atoms, bands at 17 k-points, spin-polarised, cell with vacuum): from 36 min (35 k-points) to 44 min (28 k-points) on 32 vCPUs (Intel Xeon), summing to 2.0 h.", "HSE06 single point with band energies, 3 runs (34 atoms, 16 k-points, spin-polarised): from 96 s (bands at 3 k-points) to 10 min (bands at 19 k-points) on 16 vCPUs, summing to 15 min.", "PBEsol+U single point, 2 runs (34 atoms, 9 k-points, spin-polarised): 25 s each on 4 vCPUs (AMD EPYC).", "PBEsol+U search for the lowest filling of the orbitals (34 atoms, 9 k-points, spin-polarised, light settings): 3.9 min on 4 vCPUs (AMD EPYC).", "HSE06 single point with band energies (34 atoms, 16 k-points, bands at 18 k-points, spin-polarised): 5.5 min on 16 vCPUs (AMD EPYC).", "HSE06 single point, 5 runs (spin-polarised, cell with vacuum): from 10 min (102 atoms, 4 k-points) to 40 min (102 atoms, 6 k-points) on 16 vCPUs (Intel Xeon), summing to 2.0 h.", "Together these used 444 vCPU-hours.", "These runs were for 7 cuts of its faces together."]}}